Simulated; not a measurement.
{"formula": "YSc2Mg2", "space_group": "Cmcm", "property": "electric field gradients and quadrupole couplings", "method": {"name": "r²SCAN", "program": "dft", "known_error": "In our tests on 74 crystals, none a known magnet or with a U, 83 quadrupole couplings lay typically 10% from the measured ones, but small ones can be far off, and in four salts with nearly degenerate d orbitals Fe's Mössbauer splittings were mostly 1.6 to 3 times too large."}, "notes": ["The gradients are for atoms at rest. Vzz is the tensor's principal value of largest size. A coupling is the size of eQVzz/h, for the isotope's tabulated quadrupole moment Q (Stone, IAEA, INDC(NDS)-0833, 2021). A site's number counts its element's sites in the structure's order.", "The gradients are those of the magnetic state, whose order, uneven filling of the orbitals or slight distortion can give a site a gradient or an asymmetry that the structure's symmetry forbids. Where it makes a site's atoms differ, the largest is given. An NQR line leaves out the hyperfine field of that order, which would split it."], "caution": "Some of these results are doubtful; see the notes after them.", "values": {"sites": {"Y": {"Vzz_1e21_V_per_m2": 1.98, "asymmetry": 0.76}, "Sc1": {"Vzz_1e21_V_per_m2": -0.61, "asymmetry": 0.27, "Vzz_axis": "along a", "isotope": "45Sc", "quadrupole_coupling_size_MHz": 3.22, "highest_NQR_line_MHz": 0.686}, "Sc2": {"Vzz_1e21_V_per_m2": -0.41, "asymmetry": 0.54, "Vzz_axis": "along a", "isotope": "45Sc", "quadrupole_coupling_size_MHz": 2.18, "highest_NQR_line_MHz": 0.453}, "Mg1": {"Vzz_1e21_V_per_m2": -0.21, "asymmetry": 0.37, "isotope": "25Mg", "quadrupole_coupling_size_MHz": 1.01, "highest_NQR_line_MHz": 0.296}, "Mg2": {"Vzz_1e21_V_per_m2": -0.11, "asymmetry": 0.43, "isotope": "25Mg", "quadrupole_coupling_size_MHz": 0.538, "highest_NQR_line_MHz": 0.156}}}, "structure": {"cell": {"a": 3.543, "b": 26.965, "c": 5.315}, "sites": [["Y", "4c", 0, 0.1541, 0.25], ["Sc", "4c", 0, 0.7633, 0.25], ["Sc", "4c", 0, 0.9552, 0.25], ["Mg", "4c", 0, 0.3604, 0.25], ["Mg", "4c", 0, 0.5505, 0.25]], "relaxed_in": "r²SCAN", "starting_structure": "a calculated one from the Alexandria database"}, "ground_state": {"method": "r²SCAN", "program": "dft", "energy_above_hull_meV_per_atom": 34, "magnetic_order": "ferromagnetic", "kind_of_order_is_decided_in_this_method": false}, "notes_on_the_results": {"notes": ["At Y, Mg1 and Mg2, a coarser mesh of k-points may change the gradient by up to a quarter, or by 0.04 × 10²¹ V/m² where it is small.", "The remaining notes are on the crystal's structure and ground state.", "The magnetic order is undecided, since the lowest states are too close to rank with confidence. DFT often gives a metal weak moments that the real one lacks, so this one's may not be real."]}, "run_times": {"this_property": ["r²SCAN single point with electric field gradients, 2 runs (10 atoms, spin-polarised): 57 s (800 k-points) and 2.4 min (2,000 k-points) on 16 vCPUs (AMD EPYC)."]}}